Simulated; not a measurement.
{"formula": "K2GeAs2", "space_group": "Ibam", "property": "phonon spectrum", "method": {"name": "harmonic phonons by finite displacements in r²SCAN+rVV10", "program": "The DFT code for the forces and phonopy 4.13 for the interpolation, with our own scripts for the force constants and sums", "known_error": "In our tests of r²SCAN on insulators without moments, the highest optical frequency at Γ, without any longitudinal shift, was typically 1.3% from the measured one (91 crystals) and the entropy at 298 K 1.2% (62), with nine in ten within about 6 and 4%, but one soft polar mode was 30% too low."}, "notes": ["The force constants are from frozen waves at 5 distinct wavevectors, on a superlattice that is at least 13 Å across.", "The LO–TO splitting is from Born charges and ε∞ found by perturbation theory with r²SCAN.", "The sums over the modes are given whether or not the crystal survives to each temperature, and leave out anharmonicity and thermal expansion.", "An instability between the calculated wavevectors could be missed, as could a weak one to a uniform strain.", "The Debye temperature is that of a Debye spectrum with the same mean frequency, and can lie far from the usual one, which rests on the sound waves.", "The dispersion's lines are in the reciprocal axes of the conventional cell, and run from Γ up to the wave that doubles the primitive cell. A point with * is interpolated, which is least sure for the lowest branches, and can make a real mode imaginary. At ζ = 0 the longitudinal modes have their shift for that direction.", "Wavevectors q are in the reciprocal axes of the conventional cell. After ≡ comes the shortest equivalent one."], "caution": "The crystal's structure or ground state is in some doubt; see the notes after the results.", "structure": {"cell": {"a": 6.957, "b": 13.291, "c": 6.528}, "sites": [["K", "8j", 0.1662, 0.3575, 0], ["Ge", "4a", 0, 0, 0.25], ["As", "8j", 0.1736, 0.1039, 0]], "relaxed_in": "r²SCAN+rVV10", "starting_structure": "a measured one from the Crystallography Open Database"}, "values": {"has_imaginary_modes": false, "highest_frequency_cm-1": 279, "optical_frequencies_at_gamma_cm-1": [68, 71, 73, 78, 81, 87, 93, 96, 100, 101, 104, 108, 108, 117, 124, 136, 137, 147, 172, 175, 209, 218, 221, 223, 255, 268, 275], "frequencies_at_zone_boundary_cm-1": {"q = (0, 0, 1) ≡ (0, 1, 0)": [16, 28, 41, 60, 63, 76, 76, 84, 85, 88, 100, 100, 104, 105, 108, 112, 118, 125, 138, 138, 146, 170, 177, 209, 216, 219, 224, 258, 274, 278], "q = (1/2, 1/2, 0)": [33, 43, 55, 63, 66, 69, 72, 81, 93, 93, 98, 101, 102, 102, 106, 110, 116, 129, 136, 140, 142, 173, 175, 209, 217, 219, 224, 259, 268, 278], "q = (0, 1/2, 1/2)": [39, 39, 64, 64, 70, 70, 76, 76, 91, 91, 104, 104, 109, 109, 114, 114, 119, 119, 134, 134, 137, 137, 200, 200, 222, 222, 260, 260, 268, 268], "q = (1/2, 0, 1/2)": [51, 51, 65, 65, 72, 72, 80, 80, 85, 85, 95, 95, 110, 110, 114, 114, 119, 119, 133, 133, 142, 142, 199, 199, 223, 223, 261, 261, 265, 265]}, "dispersion_cm-1": {"(ζ, 0, 0)": {"ζ = 0": [0, 0, 0, 68, 71, 73, 78, 81, 89, 93, 95, 100, 101, 104, 108, 113, 117, 124, 136, 147, 157, 172, 175, 209, 218, 221, 223, 260, 268, 275], "ζ = 1/2*": [33, 41, 58, 59, 66, 69, 75, 84, 84, 93, 99, 99, 104, 106, 109, 110, 115, 126, 137, 138, 145, 173, 175, 209, 217, 219, 224, 259, 267, 278], "ζ = 1": [16, 28, 41, 60, 63, 76, 76, 84, 85, 88, 100, 100, 104, 105, 108, 112, 118, 125, 138, 138, 146, 170, 177, 209, 216, 219, 224, 258, 274, 278]}, "(0, ζ, 0)": {"ζ = 0": [0, 0, 0, 68, 71, 73, 78, 81, 87, 93, 95, 100, 101, 108, 108, 110, 117, 124, 136, 137, 160, 172, 175, 209, 218, 221, 223, 255, 274, 275], "ζ = 1/2*": [11, 20, 46, 52, 67, 71, 82, 82, 86, 90, 98, 101, 101, 106, 107, 110, 118, 130, 135, 136, 154, 171, 176, 209, 217, 220, 224, 256, 274, 277], "ζ = 1": [16, 28, 41, 60, 63, 76, 76, 84, 85, 88, 100, 100, 104, 105, 108, 112, 118, 125, 138, 138, 146, 170, 177, 209, 216, 219, 224, 258, 274, 278]}, "(0, 0, ζ)": {"ζ = 0": [0, 0, 0, 68, 71, 73, 81, 87, 92, 93, 95, 100, 101, 104, 108, 108, 117, 124, 136, 137, 147, 172, 175, 209, 218, 221, 255, 266, 268, 275], "ζ = 1/2*": [28, 39, 62, 66, 68, 73, 74, 85, 90, 93, 95, 108, 108, 109, 115, 118, 118, 118, 131, 134, 135, 139, 200, 200, 222, 223, 261, 262, 262, 270], "ζ = 1": [16, 28, 41, 60, 63, 76, 76, 84, 85, 88, 100, 100, 104, 105, 108, 112, 118, 125, 138, 138, 146, 170, 177, 209, 216, 219, 224, 258, 274, 278]}}, "density_of_states": {"bin_width_cm-1": 20, "percent_of_modes": [0, 3, 6, 15, 14, 18, 11, 4, 2, 3, 6, 6, 4, 8]}, "mean_frequency_cm-1": 133, "mean_frequency_by_element_cm-1": {"K": 104, "Ge": 186, "As": 135}, "debye_temperature_of_the_mean_frequency_K": 255, "widest_gap_cm-1": 7, "branch_groups": [{"branches": 24, "range_cm-1": [0, 209], "kinetic_energy_percent": {"K": 50, "As": 40}}, {"branches": 6, "range_cm-1": [216, 279], "kinetic_energy_percent": {"Ge": 60, "As": 38}}], "zero_point_energy_meV_per_atom": 24.7, "vibrational_free_energy_meV_per_atom": {"50 K": 24, "100 K": 18, "200 K": -7, "298 K": -43, "600 K": -198, "1000 K": -464}, "vibrational_entropy_J_per_K_mol_atoms": {"50 K": 6.2, "100 K": 16.3, "200 K": 30.7, "298 K": 40.1, "600 K": 57.1, "1000 K": 69.8}, "isochoric_heat_capacity_J_per_K_mol_atoms": {"50 K": 10.6, "100 K": 18.3, "200 K": 22.8, "298 K": 23.9, "600 K": 24.7, "1000 K": 24.8}, "isochoric_specific_heat_at_298_K_J_per_g_K": 0.398, "mean_on_site_force_constant_N_per_m": {"K": 27, "Ge": 178, "As": 104}, "rms_displacement_along_one_axis_at_298_K_Å": {"K": 0.164, "Ge": 0.116, "As": 0.134}, "rms_displacement_along_one_axis_at_0_K_Å": {"K": 0.068, "Ge": 0.043, "As": 0.049}, "rms_displacement_by_axis_at_298_K_Å": {"K": {"a": 0.154, "b": 0.155, "c": 0.182}, "Ge": {"a": 0.118, "b": 0.124, "c": 0.105}, "As": {"a": 0.143, "b": 0.137, "c": 0.121}}}, "ground_state": {"method": "r²SCAN+rVV10", "program": "dft", "energy_above_hull_meV_per_atom": 0, "magnetic_order": "none"}, "notes_on_the_results": {"notes": ["The optical frequencies at Γ are without the shift of the longitudinal modes, which takes none above the highest.", "The zone's boundary is listed only where a wave doubles the cell. The softest mode there has 53% of its kinetic energy on As, 26% on Ge and 21% on K, and moves the atoms mostly along c.", "The remaining notes are on the crystal's structure and ground state.", "At its size, the gap in r²SCAN+rVV10 is typically 20 to 40% too narrow, by our tests, and can be under half the real one."]}, "run_times": {"this_property": ["r²SCAN+rVV10 single point (10 atoms, 128 k-points): 17 s on 4 vCPUs (AMD EPYC).", "r²SCAN+rVV10 single point, 41 runs: from 11 s (10 atoms, 128 k-points) to 29 s (20 atoms, 64 k-points) on 16 vCPUs (AMD EPYC), summing to 15 min.", "r²SCAN DFPT permittivity and Born charges with their ground state (10 atoms, 75 k-points, further k-points of its own for the field's response): 34 s on 4 vCPUs (Intel Xeon 6975P-C).", "phonopy, phonon spectrum and thermal properties from given force constants (10 atoms): 3 s on 4 vCPUs (AMD EPYC).", "phonopy, phonon density of states from given force constants (10 atoms): 3 s on 4 vCPUs (AMD EPYC).", "phonopy, phonon dispersion from given force constants (10 atoms): 3 s on 4 vCPUs (AMD EPYC).", "Together these used 4.1 vCPU-hours."]}}